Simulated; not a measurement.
{"formula": "Sr2YBiO6", "space_group": "P2_1/c", "property": "lattice thermal conductivity", "of": {"temperature_K": 300}, "method": {"name": "the phonons' Boltzmann equation with three-phonon, four-phonon and isotope scattering, and wave-like tunnelling between branches, on forces from r²SCAN", "program": "The DFT code, phono3py 4.13 and FourPhonon 1.3, with our own scripts for the force constants", "known_error": "In our test of r²SCAN near 300 K on 44 crystals that are bonded in three dimensions, it lay typically 13% above single crystals' measured values and 50% above polycrystals', and one in ten was off by a factor of 2."}, "notes": ["The crystal is taken as perfectly ordered, and any mixing of its elements on one kind of site, as in a solid solution, would usually lower the conductivity, and greatly if their masses differ widely.", "The conductivity is a mean over directions, for the perfect lattice as it is at 0 K, whether or not that survives to this temperature.", "The force constants were fitted to the forces in 70 randomly displaced supercells, with Born charges found by perturbation theory with r²SCAN.", "The strongest bonds set the cubic forces' share, which says little of a loosely held atom.", "The carriers' medians are weighted by the heat that each mode carries, and that of the free path needn't be the product of the other two. These medians follow whichever modes still carry the heat, so more scattering can raise them.", "Branches are counted from the lowest at each wavevector.", "The phonons' mesh has 315 wavevectors, and a listed mode's share of the heat is that of all its equivalent wavevectors together. The modes nearest Γ also stand for the longer waves that the mesh misses, so their shares, and those of the lowest frequencies, depend on the mesh.", "Tunnelling between branches is in the conductivity, and is left out of the shares of the heat and of the medians.", "Wavevectors q are in the reciprocal axes of the conventional cell.", "The vibrations are calculated without spin–orbit coupling, which can shift them with such heavy atoms.", "The remaining notes are on the crystal's structure and ground state.", "The gap in r²SCAN is typically 20 to 30% too narrow, by our tests."], "caution": "The crystal's structure or ground state is in some doubt; see the notes after the results.", "structure": {"cell": {"a": 5.891, "b": 6.006, "c": 10.24, "beta": 124.98}, "sites": [["Sr", "4e", 0.2609, 0.0429, 0.75], ["Y", "2a", 0, 0, 0], ["Bi", "2d", 0.5, 0, 0.5], ["O", "4e", 0.1676, 0.0312, 0.2585], ["O", "4e", 0.2616, 0.7001, 0.047], ["O", "4e", 0.353, 0.2151, 0.0497]], "relaxed_in": "r²SCAN", "starting_structure": "a calculated one from the Alexandria database"}, "values": {"conductivity_W_per_m_K": 3.5, "conductivity_by_axis_W_per_m_K": {"a": 3.5, "b": 3.3, "c": 3.6}, "principal_conductivities_W_per_m_K": [3.3, 3.5, 3.8], "isotopically_pure_conductivity_W_per_m_K": 3.5, "conductivity_in_100_nm_grains_W_per_m_K": 2.5, "conductivity_by_axis_within_one_100_nm_grain_W_per_m_K": {"a": 2.4, "b": 2.4, "c": 2.5}, "frequency_below_which_heat_is_carried_in_100_nm_grains_cm-1": {"50%": 64, "90%": 191}, "percent_of_heat_by_the_lowest_three_branches_in_100_nm_grains": 66, "lattice_thermal_diffusivity_mm2_per_s": 1.5, "isochoric_heat_capacity_MJ_per_m3_K": 2.33, "heat_carriers": {"median_free_path_nm": 45, "median_speed_km_per_s": 3.0, "median_lifetime_ps": 12, "percent_of_heat_capacity_that_carries_half_the_heat": 0.42}, "frequency_below_which_heat_is_carried_cm-1": {"50%": 52, "90%": 136}, "percent_of_heat_by_frequency_cm-1": {"0 to 25": 8, "25 to 50": 41, "50 to 75": 26, "75 to 100": 9, "100 to 125": 4, "125 to 150": 5, "150 to 175": 1, "175 to 200": 1, "200 to 225": 1, "225 to 250": 1, "over 250": 4}, "percent_of_heat_by_branch": {"1": 26, "2": 22, "3": 29, "4": 3, "5": 1, "6": 0, "7 to 60": 18}, "modes_that_carry_the_most_heat": [{"branch": 3, "at": "q = (1/9, 0, 0)", "equivalent_wavevectors": 2, "frequency_cm-1": 43, "speed_km_per_s": 5.4, "lifetime_ps": 31, "percent_of_heat": 4.5}, {"branch": 3, "at": "q = (0, 0, 1/5)", "equivalent_wavevectors": 2, "frequency_cm-1": 47, "speed_km_per_s": 5.7, "lifetime_ps": 23, "percent_of_heat": 3.7}, {"branch": 3, "at": "q = (0, 1/7, 1/5)", "equivalent_wavevectors": 4, "frequency_cm-1": 65, "speed_km_per_s": 5.5, "lifetime_ps": 13, "percent_of_heat": 3.4}, {"branch": 3, "at": "q = (1/9, 0, −1/5)", "equivalent_wavevectors": 2, "frequency_cm-1": 41, "speed_km_per_s": 5.6, "lifetime_ps": 24, "percent_of_heat": 3.4}, {"branch": 3, "at": "q = (0, 1/7, 0)", "equivalent_wavevectors": 2, "frequency_cm-1": 45, "speed_km_per_s": 5.4, "lifetime_ps": 18, "percent_of_heat": 3.1}, {"branch": 3, "at": "q = (1/9, 1/7, −1/5)", "equivalent_wavevectors": 4, "frequency_cm-1": 62, "speed_km_per_s": 5.3, "lifetime_ps": 12, "percent_of_heat": 2.9}, {"branch": 3, "at": "q = (1/9, 1/7, 0)", "equivalent_wavevectors": 4, "frequency_cm-1": 64, "speed_km_per_s": 5.3, "lifetime_ps": 11, "percent_of_heat": 2.7}, {"branch": 1, "at": "q = (1/9, 0, −1/5)", "equivalent_wavevectors": 2, "frequency_cm-1": 23, "speed_km_per_s": 3.2, "lifetime_ps": 50, "percent_of_heat": 2.3}], "heat_capacity_weighted_anharmonic_linewidth_percent_of_frequency": 2.9, "cubic_forces_at_classical_thermal_displacements_percent_of_harmonic": 16, "four_phonon_percent_of_heat_carrying_phonons_scattering": 11, "tunnelling_percent_of_conductivity": 11}, "ground_state": {"method": "r²SCAN", "program": "dft", "energy_above_hull_meV_per_atom": 0, "magnetic_order": "none"}, "notes_on_the_results": {"notes": ["The direction of the lowest principal value lies along b.", "The conductivity would be 12% higher without four-phonon scattering, and unchanged in the relaxation-time approximation.", "Our own correction for the longest sound waves, which phono3py's mesh samples poorly, gives 17% of the conductivity.", "The grains' walls are taken to scatter every phonon. The conductivity in grains includes 0.40 W/(m K) of tunnelling, which was calculated again with the walls' scattering added to the modes' widths. The values by axis within one grain include tunnelling.", "Tunnelling isn't calculated again for the mean values without four-phonon scattering and with one isotope of each element, but is held at 0.39 W/(m K).", "By the fitted force constants, the lowest optical mode at Γ is 81 cm⁻¹, with 40% of its kinetic energy on Bi, 35% on Sr and 18% on O; and the lowest mode of the waves that double the cell, at q = (0, 0, 1/2), is 57 cm⁻¹, moving the atoms mostly along a, with 36% of its kinetic energy on Bi, 31% on Sr, 17% on O and 16% on Y. A mode can be low because its atoms are heavy, so these shares needn't show which atom is held most loosely.", "A separate calculation of its harmonic spectrum, by frozen waves, found no imaginary mode at its own wavevectors.", "The remaining notes are on the crystal's structure and ground state.", "Learned potentials relaxed some other structures of this formula and put them higher, and DFT didn't calculate them, so one may still be lower."]}, "run_times": {"this_property": ["Drawing of randomly displaced supercells: 3 s on 4 vCPUs (AMD EPYC).", "r²SCAN single point, 58 runs: from 8 s (80 atoms, 3 k-points) to 25 s (100 atoms, 6 k-points) on 16 vCPUs, summing to 14 min.", "r²SCAN single point, 16 runs: from 16 s to 24 s (both of those: 60 atoms, 4 k-points) on 4 vCPUs (AMD EPYC), summing to 5.5 min.", "r²SCAN DFPT permittivity and Born charges with their ground state (20 atoms, 60 k-points, further k-points of its own for the field's response): 20 s on 16 vCPUs (AMD EPYC).", "phono3py and FourPhonon, phonon Boltzmann transport with three-phonon scattering and randomly sampled four-phonon processes, after a fit of force constants to given forces (20 atoms, 315 three-phonon q-points): 6.2 min on 16 vCPUs (AMD EPYC).", "Together these used 5.8 vCPU-hours."]}}